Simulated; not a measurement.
{"formula": "K2MnSn3O8", "space_group": "R3m", "property": "altermagnetism and spin splitting", "method": {"name": "r²SCAN+U (U = 1.7 eV on Mn)", "program": "dft", "known_error": "Its classing of a given order agreed with a second analysis for all 137 antiferromagnets in our tests, so it is as sure as the calculated order and structure."}, "notes": ["These values belong to the calculated collinear order, which may well not be the real one, and another order would have others.", "The values leave out spin–orbit coupling.", "The remaining notes are on the crystal's structure and ground state.", "In our tests on oxides of divalent Mn or Ni, the gap in r²SCAN with a U was mostly too narrow, by up to 1.8 eV.", "r²SCAN+U can choose the wrong magnetic order, or give one to a crystal that really has none."], "values": {"is_altermagnet": false, "largest_spin_moment_within_a_sphere_μB": 4.17}, "structure": {"cell": {"a": 6.365, "c": 19.548}, "sites": [["K", "3a", 0, 0, 0], ["K", "3a", 0, 0, 0.3537], ["Mn", "3a", 0, 0, 0.5187], ["Sn", "9b", 0.1659, 0.8341, 0.8327], ["O", "3a", 0, 0, 0.2218], ["O", "3a", 0, 0, 0.7772], ["O", "9b", 0.16, 0.84, 0.1144], ["O", "9b", 0.1791, 0.8209, 0.5556]], "relaxed_in": "r²SCAN+U (U = 1.7 eV on Mn)", "starting_structure": "a calculated one from the Alexandria database"}, "ground_state": {"method": "r²SCAN+U", "program": "dft", "energy_above_hull_meV_per_atom": 29, "magnetic_order": "antiferromagnetic"}, "notes_on_the_results": {"notes": ["In the calculated order, spins are opposed in 2/3 of the Mn–Mn pairs at 6.37 Å and in 1/3 at 7.48 Å. The real crystal's pattern can be another.", "It isn't an altermagnet, since a translation takes one spin's atoms to the other's, which makes the two spins' bands the same at every k-point. None of the orders that were searched is one."]}}